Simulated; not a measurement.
{"film": "amorphous InGaZnO₄ of low density (5.24 g/cm³)", "defect": "one H in an oxygen vacancy", "method": "Plane-wave PAW DFT in VASP 6.6.1, with the potentials In_d, Ga_d_GW, Zn, O and H, at 450 eV, in a periodic amorphous cell of about 72 metal atoms, made self-consistent at the one k-point (¼, ¼, ¼). Each run begins with a rough one in PBEsol, which in a charged cell gives a BRMIX warning, as it starts from neutral atoms. Every run is a single point at a structure that r²SCAN relaxed in our DFT code, in a cell that a learned potential had quenched. A defect's structure is a minimum from a search about one site. It needn't be the lowest there, nor its charge the stable one. The cell has one defect for about 100 O, and a uniform background cancels any charge. Its O are matched to the perfect film's by the least movement, which also names any vacant site, and a distance from the defect is from the nearest of that site and its H. r²SCAN and LAK are meta-GGAs, and HSE06 is a screened hybrid. A shift is a core electron's binding energy, as XPS sees it, less its element's mean in the perfect cell. An initial-state shift has no hole, and is that of the depth of r²SCAN's 1s level, for the metals too. A shift with the hole comes from the cost in total energy of taking an electron from one atom's O 1s, In 3d, Ga 2p or Zn 2p shell and out of the cell, while the valence electrons relax, without spin, and the atoms and the other core electrons are held. That cost less the 1s level's depth is set against its mean over eight O, or two atoms of that metal, drawn at random from the perfect cell, and the difference is added to the initial-state shift. A defect's cell is aligned with the perfect one on the levels of the half of the atoms that lie furthest from the defect. The atoms described are any hydroxyl's O, the nearest metal to any H on metal and, where electrons are trapped, the nearby metal or pair of metals whose spheres gain most s electrons in r²SCAN. Beside an H, those must also match the metals that hold the electrons in our DFT code. If that leaves no O or no metal, the most changed one is added, which is that within 4 Å whose 1s level the defect moves most, up or down. In, Ga and Zn count as bonded to O within 2.65, 2.35 and 2.5 Å, and to H within 2.45, 2.2 and 2.25, and H to O within 1.3.", "film's_making": "The film is modelled by 8 cubic, periodic and stoichiometric cells of 168 atoms, with no surface and no hydrogen of their own. A learned potential cooled each from a melt, at 10 K/ps from 1,900 to 700 K, in a swollen box that it then released, which left it less dense, with wider voids. r²SCAN relaxed the cells to zero pressure, though a cube keeps a shear stress of about 1 GPa, and aged them: it put a vacancy (neutral, and +2) or a proton at each O, or a hydride beside each metal atom, relaxed, undid that and relaxed again, and kept any form that was over 0.04 eV lower with no O–O or metal–metal bond. A wider search can still find lower ones. A sputtered or ALD film isn't made so, and its structure may differ.", "known_errors": "An initial-state shift can have the wrong sign beside a defect: in our first 450 or so defects, r²SCAN's hole added 0.4 to 1.0 eV at a hydroxyl, and took 0.3 to 1.0 eV from a metal with trapped electrons, 0.2 ± 0.1 from a hydride's metal and 0.1 ± 0.2 from an O beside a vacancy. Beside a charged defect that was alone, with no free carriers, the shifts would be roughly 0.2 eV higher for each positive charge and lower for each negative one, which can be 100% of them, and that isn't added. The few drawn atoms leave the zero of the shifts with a hole unsure by about 0.04 eV, or 8% of a shift of 0.5 eV. In five defects' cells, a cutoff of 600 eV or four k-points moved r²SCAN's shifts by at most 0.01 eV, or 2% of their mean size. Between gases, such shifts were within about 5% of those of PySCF with all electrons, though each metal had only two or three gases. No larger cell was tried, and no second code has repeated a film.", "lab_check": "Against hydroxyls' measured O 1s shifts in eight crystalline hydroxides and oxyhydroxides, r²SCAN's were 14% (0.16 eV) off on average, mostly too small, which passes our bar of 25%. LAK's and HSE06's were 12% off. In amorphous InGaZnO₄, ZnGa₂O₄ and ZnAl₂O₄, seven separations of O 1s from a metal's line, less the same in that metal's own oxide, were 92% (0.23 eV) off in r²SCAN, which misses that bar, though the sources themselves scatter by 0.1 to 0.3 eV. The shifts of metal–metal bonds in GaSe and InSe had the right sign and were 33% too small, but are too few for a test. No shift at a vacancy or a hydride was checked.", "series": "XPS shifts: single H atoms in oxygen vacancies in amorphous InGaZnO₄ of low density (5.24 g/cm³)", "cell": {"name": "cell 1, site 110", "atoms_with_no_defect": "In24 Ga24 Zn24 O96", "side_Å": 13.43, "film's_density_g/cm³": 5.24}, "charge": "−1", "hydrogen_is": "H on metal", "metals_about_the_vacant_site_in_the_perfect_film": "InGaZn", "atoms_within_4_Å_of_the_defect_or_described_below,_by_their_numbers_in_this_cell,_xyz_in_Å": "the vacant site: 0.02 0.26 0.07; H 167: 0.00 0.00 0.00; Ga 29: 0.99 -0.32 1.28; Zn 63: -1.01 -0.76 -1.17; O 120: -1.20 2.43 -0.56; O 107: 0.22 1.31 2.45; O 149: 2.02 -1.81 0.51; Zn 71: -2.57 1.44 0.28; O 142: 0.09 -2.30 -1.73; O 143: -2.83 -0.49 -0.41; O 138: 0.22 -1.41 2.55; O 126: 2.55 0.73 1.50; In 14: -0.23 3.21 1.26; O 147: -1.45 -0.33 -3.00; Ga 34: 1.69 -2.78 -0.98; O 72: -2.65 0.88 2.11; O 100: 1.58 3.36 0.09; In 16: -1.21 -0.19 3.41; In 2: 3.19 1.95 -0.25", "about_this_form": ["In r²SCAN this form's highest filled level lies over the conduction edge or within 0.3 eV of it, so in a larger cell the band may take its electrons.", "Its H is bonded as at charge +1, and metals nearby trap the two further electrons. Except in Ga-rich films with no In, such forms nearly always lie over their site's form at +1 in HSE06, even with the Fermi level at the conduction edge."], "atoms": [{"line": "O 1s of atom 100", "is": "the most changed O within 4 Å", "neighbours_(and_how_many_O_each_metal_has)": "Zn at 1.98 Å (4 O), Zn at 2.04 Å (4 O), In at 2.16 Å (4 O), In at 2.17 Å (5 O)", "from_the_defect_Å": 3.47, "in_the_perfect_film": "Zn at 2.01 Å (4 O), In at 2.03 Å (4 O), Zn at 2.05 Å (4 O), In at 2.25 Å (5 O)", "moved_from_there_Å": 0.03, "initial-state_shift_in_r²SCAN_eV": -0.64, "of_which_the_change_from_the_perfect_film_eV": -0.51, "shift_with_the_hole_eV": {"r²SCAN": -1.0, "LAK": -1.03, "HSE06": -1.12}}, {"line": "Ga 2p of atom 29", "is": "the nearest metal to an H on metal", "neighbours": "O at 1.84, 1.89, 1.97 and 2.15 Å; H at 1.65 Å; nearest metal In at 3.03 Å", "from_the_defect_Å": 1.65, "in_the_perfect_film": "O at 1.81, 1.82, 1.86 and 1.89 Å; nearest metal In at 2.90 Å", "moved_from_there_Å": 0.32, "initial-state_shift_in_r²SCAN_eV": 0.12, "of_which_the_change_from_the_perfect_film_eV": 0.36, "shift_with_the_hole_eV": {"r²SCAN": -0.11, "LAK": -0.1, "HSE06": -0.17}}, {"line": "In 3d of atom 14", "is": "a metal with a share of the trapped electrons", "neighbours": "O at 2.16, 2.21, 2.29 and 2.62 Å; nearest metal Zn at 3.09 Å", "from_the_defect_Å": 3.19, "in_the_perfect_film": "O at 2.03, 2.03, 2.06 and 2.11 Å; nearest metal Zn at 3.01 Å", "moved_from_there_Å": 1.1, "s_electrons_gained_in_r²SCAN": 0.21, "initial-state_shift_in_r²SCAN_eV": -0.18, "of_which_the_change_from_the_perfect_film_eV": -0.26, "shift_with_the_hole_eV": {"r²SCAN": -1.25, "LAK": -1.23, "HSE06": -1.45}}], "other_atoms_within_4_Å": {"columns": "the atom (and its neighbours), its distance from the defect in Å, its initial-state shift in r²SCAN, and the change in that from the perfect film, in eV", "rows": ["Zn 63 (3 O and 1 H, was 4 O) 1.72 0.53 0.76", "O 120 (In2Zn) 2.58 -0.34 -0.36", "O 107 (In2Ga2, was In2Ga) 2.61 -0.22 -0.09", "O 149 (InGa2) 2.76 -0.25 -0.33", "Zn 71 (4 O) 2.85 0.37 -0.03", "O 142 (InGaZn) 2.88 -0.08 0.08", "O 143 (InZn3) 2.90 0.36 0.10", "O 138 (InGaZn) 2.92 -0.34 -0.17", "O 126 (In2Ga2, was In2Ga) 2.94 -0.04 0.04", "O 147 (In2Zn2) 3.35 -0.28 0.04", "Ga 34 (4 O) 3.40 0.08 -0.04", "O 72 (In3Zn) 3.42 0.01 0.02", "In 16 (6 O) 3.58 -0.23 0.00", "In 2 (5 O) 3.61 -0.14 -0.17"]}, "initial-state_shifts_in_r²SCAN_of_the_cell's_95_O": {"mean_change_from_the_perfect_film_of_the_10_within_4_Å_eV": -0.12, "greatest_eV": {"here": 0.67, "at_the_same_sites_in_the_perfect_film": 0.74}, "number_over_+0.8_eV": {"here": 0, "at_the_same_sites_in_the_perfect_film": 0}}, "rough_addition_to_the_shifts_beside_the_defect_if_it_were_alone,_with_no_background_or_free_carriers,_as_a_point_charge_in_the_film's_calculated_static_permittivity_eV": -0.25, "mean_seconds_for_one_hole_on_16_vCPUs,_with_the_last_two_starting_from_r²SCAN's_orbitals": {"the start in PBEsol": 264, "r²SCAN": 479, "LAK": 597, "HSE06": 2553}, "run_times": ["r²SCAN ground state, with core levels and field gradients, in VASP, 2 runs (168 atoms): 716 to 1,159 s each on 16 vCPUs (AMD EPYC, Intel Xeon).", "single points with a core hole in r²SCAN, then LAK, then HSE06, in VASP, 3 runs (168 atoms): 3,652 to 4,024 s each on 16 vCPUs (AMD EPYC, Intel Xeon).", "LAK ground state, with core levels and field gradients, in VASP (168 atoms): 1,148 s on 16 vCPUs (AMD EPYC).", "HSE06 ground state, with core levels and field gradients, in VASP (168 atoms): 3,153 s on 16 vCPUs (AMD EPYC)."]}